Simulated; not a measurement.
{"formula": "TlMnInF6", "space_group": "P-31c", "property": "effective masses", "method": {"name": "r²SCAN+U without spin–orbit coupling or phonons, as the bare bands' conductivity masses, averaged over each edge's carriers at 300 K", "program": "The DFT code and BoltzTraP2 26.3.1"}, "notes": ["A carrier's mass is the harmonic mean over directions.", "The distance to the next band is the least at one k-point, among the states within 0.1 eV of the edge.", "A density-of-states mass is that of one band with both spins which would hold as many carriers.", "Spin–orbit coupling on its heavy atoms can change the masses markedly.", "The moments are held in their order, which a real crystal may have lost at 300 K. Another order, even of nearly the same energy, can halve or double a heavy mass.", "These masses can depend strongly on the U, and with the same U two codes differed by a quarter in one of our tests. Real carriers in such a crystal may hop as small polarons, which are left out.", "Coordinates of k are in the reciprocal axes of the conventional cell.", "The remaining notes are on the crystal's structure and ground state.", "In our tests on five chlorides and bromides, the gap in r²SCAN with a U was up to 1.5 eV too narrow. We have tested no fluoride, whose gap may be several eV too narrow.", "r²SCAN+U can choose the wrong magnetic order, or give one to a crystal that really has none."], "caution": "Some of these results are doubtful; see the notes after them.", "structure": {"cell": {"a": 5.7, "c": 11.592}, "sites": [["Tl", "2b", 0, 0, 0], ["Mn", "2c", "1/3", "2/3", 0.25], ["In", "2d", "2/3", "1/3", 0.25], ["F", "12i", 0.0055, 0.3832, 0.6525]], "relaxed_in": "r²SCAN+U (U = 1.7 eV on Mn)", "starting_structure": "a calculated one from the Alexandria database"}, "values": {"electron_mass_mₑ": 0.63, "electron_masses_by_direction_mₑ": {"in the ab plane": 0.62, "along c": 0.64}, "electron_density_of_states_mass_mₑ": 0.39, "effective_density_of_conduction_states_at_300_K_per_cm3": 6.1e+18, "conduction_bottom_at": "Γ", "distance_to_the_next_conduction_band_of_its_spin_eV": 0.65, "distance_to_the_conduction_bottom_of_the_other_spin_eV": 0.19, "hole_mass_mₑ": 5.5, "hole_masses_by_direction_mₑ": {"in the ab plane": 5.1, "along c": 6.3}, "hole_density_of_states_mass_mₑ": 4.0, "effective_density_of_valence_states_at_300_K_per_cm3": 2e+20, "valence_top_at": "near k = (0.66, −0.32, 0.41)", "distance_to_the_next_valence_band_of_its_spin_eV": 0.02, "distance_to_the_valence_top_of_the_other_spin_eV": 1.22}, "ground_state": {"method": "r²SCAN+U", "program": "dft", "energy_above_hull_meV_per_atom": 36, "magnetic_order": "ferromagnetic", "kind_of_order_is_decided_in_this_method": false}, "notes_on_the_results": {"notes": ["The remaining notes are on the crystal's structure and ground state.", "The magnetic order is undecided, since the lowest states are too close to rank with confidence.", "The gap depends on the order: in r²SCAN+U and on the same k-points, another state, with opposed spins and no net moment, has a gap that is 0.14 eV wider."], "on_the_method": {"known_error": "We have no test on magnets or on bands as narrow as its holes', whose masses depend strongly on the functional and the U, and whose real carriers often hop as small polarons."}}, "run_times": {"this_property": ["r²SCAN+U single point with band energies, 6 runs (18 atoms, 150 k-points, spin-polarised): from 8 s (bands at 1 k-point) to 2.1 min (bands at 320 k-points) on 16 vCPUs, summing to 4.8 min.", "BoltzTraP2, band interpolation and Boltzmann transport (18 atoms, 7 bands, 188 irreducible k-points): 4 s on 4 vCPUs (AMD EPYC).", "Together these used 77 vCPU-minutes."]}}